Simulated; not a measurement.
{"formula": "ScCo4Zn", "space_group": "F-43m", "property": "Bader charges", "method": {"name": "r²SCAN, with Bader's analysis of the density", "program": "our DFT code", "known_error": "In our tests on over 100 crystals, our DFT code's and VASP's mean charges of an element differed by 0.01 e in the median, and by about 0.3 e at most, in perchlorates, where our DFT code's match a calculation with all the electrons."}, "notes": ["A Bader charge is not an oxidation state: in a salt it's usually smaller, and in an alloy it also counts how the atoms share the space.", "Our own script averages the atoms' charges, and gives any maximum of the density on a bond between two like atoms of a non-metal or metalloid to those atoms.", "Electrons between the atoms, as in an electride, count as an atom's unless the density has a maximum there.", "The remaining notes are on the crystal's structure and ground state.", "r²SCAN puts the magnetic metals Cr, Fe and Co too low in energy beside many of their compounds, so one that has been made can seem unstable, most of all where that element is among its competing phases.", "r²SCAN can give a metal moments that are too large, or that the real one lacks, and can choose the wrong order."], "structure": {"cell": {"a": 6.762}, "sites": [["Sc", "4a", 0, 0, 0], ["Co", "16e", 0.625, 0.625, 0.625], ["Zn", "4c", 0.25, 0.25, 0.25]], "relaxed_in": "r²SCAN", "starting_structure": "a calculated one from the Open Quantum Materials Database"}, "values": {"mean_charges_e": {"Sc": 1.53, "Co": -0.4, "Zn": 0.07}, "mean_basin_volumes_Å3": {"Sc": 10.2, "Co": 13.3, "Zn": 13.8}}, "ground_state": {"method": "r²SCAN", "program": "our DFT code", "energy_above_hull_meV_per_atom": 12, "magnetic_order": "ferromagnetic"}, "run_times": {"this_property": ["Our DFT code, r²SCAN single point with Bader charges (6 atoms, 11×11×11 k-mesh, spin-polarised): 33 s on 4 vCPUs (AMD EPYC)."]}}